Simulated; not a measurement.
{"formula": "Ba3(BO3)(PO4)", "space_group": "P6_3mc", "property": "lattice thermal conductivity", "of": {"temperature_K": 300}, "method": {"name": "harmonic phonons by finite displacements in r²SCAN", "program": "Our DFT code for the forces and phonopy 4.13 for the interpolation, with our own scripts for the force constants and sums", "known_error": "In our tests of r²SCAN, 11 of 136 crystals with a measured structure had an imaginary mode, and in 7 crystals whose lowest mode was at 20i to 73i cm⁻¹, VASP's lay within 9 cm⁻¹ of it."}, "notes": ["The remaining notes are on the crystal's structure and ground state.", "The gap in r²SCAN is typically 20 to 30% too narrow, by our tests."], "caution": "Some of these results are doubtful; see the notes after them.", "values": {"conductivity_W_per_m_K": null}, "structure": {"cell": {"a": 5.521, "c": 14.723}, "sites": [["Ba", "2a", 0, 0, 0], ["Ba", "2b", "1/3", "2/3", 0.1213], ["Ba", "2b", "1/3", "2/3", 0.8374], ["B", "2b", "1/3", "2/3", 0.4787], ["P", "2a", 0, 0, 0.2231], ["O", "2a", 0, 0, 0.3276], ["O", "6c", 0.1511, 0.8489, 0.6866], ["O", "6c", 0.4786, 0.5214, 0.478]], "relaxed_in": "r²SCAN", "starting_structure": "a calculated one from the Materials Project"}, "ground_state": {"method": "r²SCAN", "program": "our DFT code", "energy_above_hull_meV_per_atom": 29, "magnetic_order": "none"}, "notes_on_the_results": {"notes": ["No conductivity was calculated, since the Boltzmann equation needs every phonon to be real.", "There are imaginary modes at 2 of the 4 wavevectors that were calculated. The lowest calculated mode is 29i cm⁻¹ at M. It has 62% of its kinetic energy on O and 37% on Ba. O moves furthest. So the crystal would distort at 0 K, unless zero-point motion prevents it. Heat can make such a structure stable, which harmonic phonons can't show."]}, "run_times": {"this_property": ["Our DFT code, r²SCAN single point (24 atoms, 32 k-points): 20 s on 4 vCPUs (AMD EPYC).", "Our DFT code, r²SCAN single point, 74 runs: from 8 s (24 atoms, 32 k-points) to 23 s (48 atoms, 16 k-points) on 16 vCPUs (AMD EPYC), summing to 20 min.", "Our DFT code, r²SCAN DFPT permittivity and Born charges with their ground state (24 atoms, 32 k-points, further k-points of its own for the field's response): 20 s on 16 vCPUs (AMD EPYC).", "phonopy, phonon spectrum and thermal properties from given force constants (24 atoms): 6 s on 4 vCPUs (AMD EPYC).", "phonopy, phonon density of states from given force constants (24 atoms): 3 s on 4 vCPUs (AMD EPYC).", "Together these used 5.3 vCPU-hours."]}}